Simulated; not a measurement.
{"reaction": "[Sb(OH)₃] + C₂H₄O₂ ⇌ [Sb(C₂H₃O₂)(OH)₂(H₂O)]", "what": "Exchange of hydroxide, oxide or water for C₂H₄O₂, to give Sb(III) with 1 × acetate, at a net charge of 0", "ligand": {"name": "acetate", "as_a_neutral_molecule": "C₂H₄O₂", "SMILES_without_its_movable_protons,_and_with_its_donors_numbered": "[O-:1]C(C)=[O:2]"}, "about": "An equilibrium in water at 25 °C and infinite dilution, of the sort that decides what wet etches, cleans and polishes dissolve and keep in solution. A complex here has one central atom, and is given in its lowest form found, with whatever number of bound waters that has. Ions and ligands are crossed to fill series, so many of these species would really precipitate, polymerise or react further, or form too slowly to be seen, and none of that is considered.", "series": ["Exchange of hydroxide, oxide or water for C₂H₄O₂, to give M(III) with 1 × acetate, at a net charge of 0", "Exchange of hydroxide, oxide or water for L, with a charge of 0, to give Sb(III) with 1 × L, at a net charge of 0", "Exchange of hydroxide, oxide or water for C₂H₄O₂, to give Sb(III) with n × acetate, at a net charge of 0", "Exchange of hydroxide, oxide or water for C₂H₄O₂, to give Sb(III) with 1 × acetate, at a net charge of q"], "method": {"solvent": "There are two models of the water, both inside a continuum. The fuller one gives each solute 12 explicit outer waters, beyond any that are bound to its centre. The other has no outer waters. The continuum has no hydrogen bonds, and hydrates small or highly charged ions too weakly, so without outer waters a reaction that neutralises charge is often too favourable by many powers of ten.", "structures": "The learned potential OrbMol-v2, with a cheap continuum and corrections from DFT, searched the number of bound waters, the donors, the protons' places, the shape and the conformation. The lowest forms were then relaxed in B3LYP-D4 by PySCF, in C-PCM water with SMD's radii, with def2-SVP on H to F, def2-TZVP on heavier atoms (less the main groups' f functions), and diffuse functions on N, chalcogens and halogens. They were ranked by their free energy in ωB97M-V, the main method, less 8 kJ/mol for each bound water, which is our estimate of its gain from outer waters. The lowest was given outer waters, as were any close second and any likely form with one or two more bound waters, which may last only among outer ones. The lowest of those was then taken, by that method and the potential's vibrations, or by DFT's own where those were in doubt. It's used in every method. The model with no outer waters uses the form from which that cluster was begun, which needn't be its own lowest. Except under its clusters, a species is described below as it is with no outer waters.", "outer_waters": "The learned potential searched about 250 arrangements of the outer waters on that form, and B3LYP-D4 relaxed the whole of the likeliest cluster in which the solute keeps its protons and ligands. Its vibrations are from one-sided differences of DFT's forces, less the potential's estimate of their anharmonic error. A solute X has the chemical potential of X(H₂O)₁₂, less that of (H₂O)₁₂ at a twelfth of the liquid's concentration. One minimum so stands for the liquid's many arrangements. Bound waters may come off as it relaxes, which leaves more than 12 outer ones, and those further ones are subtracted at water's own chemical potential. The solute's conformation isn't searched again among the waters, so it may keep an inner hydrogen bond that they would really open. A free ligand, or an ion with only water's ligands, usually has the mean of two or three independent searches. Any CCSD(T) value with outer waters is ωB97M-V's, plus what CCSD(T) changes in the reaction without them, in which each proton is for this counted as H₃O⁺ less H₂O. There is none if a species has another form among the waters.", "free_energies": "All methods share the terms for nuclear motion: a rigid rotor with B3LYP-D4's unscaled harmonic vibrations, from differences of its forces, with Grimme's free-rotor entropy for modes under about 100 cm⁻¹. Small imaginary wavenumbers, which waters' nearly free turns often give, count as real. The terms include the spin's multiplicity and the symmetry number, which for a complex and its clusters is that of its donors on the nearest ideal polyhedron, halved if it's chiral and its ligand isn't. A linear complex has the whole molecule's, if that is larger. Other forms, conformers and orbital degeneracy aren't counted. Solutes are at 1 mol/L, and water is the pure liquid.", "energies": "Final energies are single points by PySCF, in the def2-TZVPD basis with density fitting, in SMD's continuum of water at 25 °C, with SMD18's radii for Br and I and at least 2 Å for each metal. Elements past Kr have def2's scalar-relativistic core potentials, and there is no other relativity, no spin–orbit coupling and no counterpoise correction. The second continuum is C-PCM, with 1.2 times the van der Waals radii (1.32 Å for H, and at least 2.4 Å for metals) and no surface tensions. The values in a vacuum are on the same structures. There most ions with two or more negative charges don't bind their last electrons, which only the basis holds in. CCSD(T) is a composite estimate of its basis limit in a vacuum, with ωB97M-V's solvation energy added: Hartree–Fock in quadruple zeta, MP2's correlation extrapolated from triple and quadruple zeta (both by PySCF), and Psi4's DLPNO-CCSD(T) less its local MP2 in triple zeta, with its normal cut-offs, but for a tight one on pairs and looser ones on triples. The bases are jun-cc-pV(n+d)Z for H, B to F and Al to Cl, cc-pwCVnZ for the d block, and aug-cc-pwCVnZ less its highest diffuse shell for the heavier p block, with core potentials from Cu on. The d block's outer cores and the heavier p block's d shells are correlated, and other cores are frozen. On 14 small reactions of ours, the local approximation was 0.014 eV (0.6% of their mean size) from canonical CCSD(T) on average, and at most 0.04 eV (3%), and bound every complex a little too weakly.", "water": "With outer waters, a water molecule's chemical potential is the step from (H₂O)₁₂ to (H₂O)₁₃, by the means of about 16 searches of each. Without them, it's that of one molecule in the continuum, at 55.34 mol/L.", "properties": "Charges, spins and Wiberg's bond orders are of ωB97M-V's orbitals in SMD, in intrinsic atomic orbitals that are built on the free atoms' Hartree–Fock orbitals. The frontier levels are that calculation's too, where the lowest empty one is often a diffuse state, and the dipole is about the centre of mass.", "tests": "Of 464 species that were searched again with twice the starts, 13 came out over 14 kJ/mol lower with outer waters, which is 2.5 powers of ten in a constant, and 13 as much higher. The largest fall was 25 kJ/mol. Of 925 searches of outer waters on ions that had several, 1 ended over 25 kJ/mol above their middle one, or the lower of two. Such a stray is left out, but wouldn't be noticed in a complex with a ligand, which nearly always has only one. In 189 reactions with no outer waters, ωB97M-V/def2-QZVPPD was 2.9 kJ/mol from the main method on average (4.2% of their free energies' mean size). In 189 reactions with no outer waters, ωB97M-V by Psi4 was 0.9 kJ/mol from the main method on average (1.3% of their free energies' mean size).", "runs": "The runs below include those on rival forms, whose warnings needn't apply to the forms that are used."}, "results": [{"model": "with 12 outer waters", "equation": "[Sb(OH)₃] + C₂H₄O₂ ⇌ [Sb(C₂H₃O₂)(OH)₂(H₂O)]", "known_error": "We found too few measured constants of this sort to check it. As a rough guide, this is the check of our binding constants. Against 553 binding constants that were measured, or follow from measured constants, ωB97M-V's values with 12 outer waters were 2.5 powers of ten off on average (50% of their mean size), with a mean error of +1.8.", "scatter": "Independent searches of one solute's outer waters scatter by about 6 kJ/mol, which here is a standard deviation of about 1.4 in the value.", "log₁₀ K of exchange": {"ωB97M-V": 1.2, "PBE0-D3(BJ)": -0.6, "r²SCAN-D4": -0.2}, "agreement": "The 3 methods differ in sign, and span 1.8, or 150% of ωB97M-V's value. They share the structures and the model of the water, whose errors aren't in that spread."}, {"model": "with no outer waters", "equation": "[Sb(OH)₃] + C₂H₄O₂ ⇌ [Sb(C₂H₃O₂)(OH)₂(H₂O)]", "known_error": "We found too few measured constants of this sort to check it. As a rough guide, this is the check of our binding constants. Against 553 binding constants that were measured, or follow from measured constants, ωB97M-V's values with no outer waters were 9.3 powers of ten off on average (185% of their mean size), with a mean error of +9.3.", "log₁₀ K of exchange": {"ωB97M-V": -1.7, "PBE0-D3(BJ)": -1.8, "r²SCAN-D4": -1.4, "LC-ωPBE-D3(BJ)": -2.1, "CCSD(T)": -2.7}, "agreement": "The 5 methods agree in sign, and span 1.3, or 76% of ωB97M-V's value. They share the structures and the model of the water, whose errors aren't in that spread.", "in_another_continuum": {"ωB97M-V in C-PCM": -0.2}}], "free_energy's_parts_kJ_per_mol": {"ωB97M-V energy in a vacuum": -48.8, "ωB97M-V SMD solvation": 18.9, "B3LYP-D4 nuclear motion, with spin and symmetry": 39.4, "total with no outer waters": 9.5, "ωB97M-V change to the model with outer waters": -16.4, "total with 12 outer waters": -6.9}, "species": [{"species": "[Sb(OH)₃]", "spin": "singlet", "coordination_number": 3, "shape": "trigonal pyramidal", "bonds_to_the_centre": [{"donor": "OH", "B3LYP-D4_lengths_Å": [2.009, 2.013, 2.023], "ωB97M-V_bond_orders": [0.71, 0.71, 0.69]}], "ωB97M-V_charges_e": {"Sb": 1.64, "OH, on average": -0.55}, "most_positive_proton": {"on": "O", "ωB97M-V_charge_e": 0.399, "B3LYP-D4_bond_length_Å": 0.972}, "ωB97M-V_levels_eV": {"highest filled": -9.893, "lowest empty": 0.822}, "ωB97M-V_dipole_D": 8.41, "ωB97M-V_SMD_solvation_energy_kJ_per_mol": -112.7, "CCSD_T1_diagnostic": 0.017, "B3LYP-D4_zero_point_energy_kJ_per_mol": 98.9, "B3LYP-D4_symmetric_stretch_of_the_bonds_to_the_centre_cm⁻¹": 568, "symmetry_number": 3, "searched": {"relaxations by the learned potential": 264, "constitutions ranked by DFT": 8, "forms that DFT began to relax": 7}, "other_forms": [{"form": "[Sb(OH)₃(H₂O)]", "spin": "singlet", "shape": "seesaw", "donors": {"OH": 3, "H₂O": 1}, "free_energy_above_it_with_no_outer_waters_kJ_per_mol": {"ωB97M-V": 10.8, "PBE0-D3(BJ)": 11.5, "r²SCAN-D4": 9.5, "LC-ωPBE-D3(BJ)": 12.9}}], "forms_compared_with_outer_waters": {"about": "Each is from its own search, and as DFT left it. Their free energies are by ωB97M-V and the learned potential's vibrations, and are unsure by about 10 kJ/mol. ", "forms": [{"form": "[Sb(OH)₃]", "spin": "singlet", "shape": "trigonal pyramidal", "donors": {"OH": 3}, "free_energy_kJ_per_mol": 0}, {"form": "[Sb(OH)₃(H₂O)]", "spin": "singlet", "shape": "seesaw", "donors": {"OH": 3, "H₂O": 1}, "free_energy_kJ_per_mol": 4}]}, "its_clusters_with_outer_waters": [{"hydrogen_bonds_given_to_the_outer_waters": 3, "hydrogen_bonds_taken_from_them": 4, "ωB97M-V_charge_on_them_e": -0.1, "B3LYP-D4_bonds_to_the_centre_Å": {"OH": [2.003, 2.014, 2.031]}, "ωB97M-V_chemical_potential_less_that_with_no_outer_waters_kJ_per_mol": 12.0}, {"hydrogen_bonds_given_to_the_outer_waters": 3, "hydrogen_bonds_taken_from_them": 4, "ωB97M-V_charge_on_them_e": -0.09, "B3LYP-D4_bonds_to_the_centre_Å": {"OH": [2.003, 2.004, 2.029]}, "ωB97M-V_chemical_potential_less_that_with_no_outer_waters_kJ_per_mol": 17.4}]}, {"species": "C₂H₄O₂", "spin": "singlet", "the_ligands'_movable_protons_are_on": {"carboxyl O": 1}, "most_positive_proton": {"on": "O", "ωB97M-V_charge_e": 0.427, "B3LYP-D4_bond_length_Å": 0.976}, "ωB97M-V_most_negative_donor's_charge_e": -0.61, "ωB97M-V_levels_eV": {"highest filled": -10.77, "lowest empty": 0.988}, "ωB97M-V_dipole_D": 2.73, "ωB97M-V_SMD_solvation_energy_kJ_per_mol": -27.4, "CCSD_T1_diagnostic": 0.0145, "B3LYP-D4_zero_point_energy_kJ_per_mol": 159.4, "symmetry_number": 1, "searched": {"relaxations by the learned potential": 132, "constitutions ranked by DFT": 1, "forms that DFT began to relax": 3}, "its_clusters_with_outer_waters": [{"hydrogen_bonds_given_to_the_outer_waters": 1, "hydrogen_bonds_taken_from_them": 2, "ωB97M-V_charge_on_them_e": 0.03, "ωB97M-V_chemical_potential_less_that_with_no_outer_waters_kJ_per_mol": 9.3}, {"hydrogen_bonds_given_to_the_outer_waters": 1, "hydrogen_bonds_taken_from_them": 3, "ωB97M-V_charge_on_them_e": -0.03, "ωB97M-V_chemical_potential_less_that_with_no_outer_waters_kJ_per_mol": 13.1}, {"hydrogen_bonds_given_to_the_outer_waters": 1, "hydrogen_bonds_taken_from_them": 2, "ωB97M-V_charge_on_them_e": 0.03, "ωB97M-V_chemical_potential_less_that_with_no_outer_waters_kJ_per_mol": 9.5}]}, {"species": "[Sb(C₂H₃O₂)(OH)₂(H₂O)]", "spin": "singlet", "coordination_number": 4, "shape": "seesaw", "opposite_each_other": ["H₂O and carboxyl O of C₂H₃O₂"], "bonds_to_the_centre": [{"donor": "carboxyl O of C₂H₃O₂", "B3LYP-D4_lengths_Å": [2.149], "ωB97M-V_bond_orders": [0.47]}, {"donor": "OH", "B3LYP-D4_lengths_Å": [2.006, 2.015], "ωB97M-V_bond_orders": [0.72, 0.71]}, {"donor": "H₂O", "B3LYP-D4_lengths_Å": [2.635], "ωB97M-V_bond_orders": [0.15]}], "ωB97M-V_charges_e": {"Sb": 1.62, "C₂H₃O₂": -0.64, "OH, on average": -0.54, "H₂O": 0.09}, "most_positive_proton": {"on": "O", "ωB97M-V_charge_e": 0.425, "B3LYP-D4_bond_length_Å": 0.971}, "ωB97M-V_levels_eV": {"highest filled": -9.76, "lowest empty": 0.794}, "ωB97M-V_dipole_D": 8.35, "ωB97M-V_SMD_solvation_energy_kJ_per_mol": -121.3, "CCSD_T1_diagnostic": 0.016, "B3LYP-D4_zero_point_energy_kJ_per_mol": 260.0, "symmetry_number": 1, "searched": {"relaxations by the learned potential": 528, "constitutions ranked by DFT": 32, "forms that DFT began to relax": 16}, "other_forms": [{"form": "[Sb(C₂H₃O₂)(OH)₂]", "spin": "singlet", "shape": "trigonal pyramidal", "donors": {"carboxyl O of C₂H₃O₂": 1, "OH": 2}, "free_energy_above_it_with_no_outer_waters_kJ_per_mol": {"ωB97M-V": -7.5, "PBE0-D3(BJ)": -8.2, "r²SCAN-D4": -6.0, "LC-ωPBE-D3(BJ)": -9.8}}, {"form": "[Sb(C₂H₄O₂)(OH)₃]", "spin": "singlet", "shape": "seesaw", "donors": {"carboxyl O of C₂H₄O₂": 1, "OH": 3}, "the_ligands'_movable_protons_are_on": {"carboxyl O": 1}, "free_energy_above_it_with_no_outer_waters_kJ_per_mol": {"ωB97M-V": 5.5, "PBE0-D3(BJ)": 2.2, "r²SCAN-D4": 2.6, "LC-ωPBE-D3(BJ)": 4.0}}], "B3LYP-D4_harmonic_wavenumbers_cm⁻¹": "36 50 52 66 77 92 111 116 148 180 204 224 249 260 336 408 505 530 562 616 682 862 884 951 1015 1048 1318 1384 1408 1423 1566 1633 3047 3130 3170 3747 3768 3776 3827", "B3LYP-D4_atoms_Å": "Sb 0.000 0.000 0.000; O 1.318 -1.719 -2.081; C 2.207 -0.940 -1.713; C 3.595 -0.946 -2.297; O 2.005 -0.053 -0.773; H 4.315 -1.205 -1.504; H 3.672 -1.669 -3.117; H 3.851 0.063 -2.655; O 0.854 1.318 1.248; O -1.943 0.426 1.727; O 0.454 -1.512 1.252; H 0.175 1.724 1.812; H 0.018 -2.337 0.981; H -1.930 -0.268 2.407; H -2.805 0.330 1.291", "forms_compared_with_outer_waters": {"about": "Each is from its own search, and as DFT left it. Their free energies are by ωB97M-V and the learned potential's vibrations, and are unsure by about 10 kJ/mol. ", "forms": [{"form": "[Sb(C₂H₃O₂)(OH)₂(H₂O)]", "spin": "singlet", "shape": "square pyramidal", "donors": {"carboxyl O of C₂H₃O₂": 2, "OH": 2, "H₂O": 1}, "free_energy_kJ_per_mol": 0}, {"form": "[Sb(C₂H₃O₂)(OH)₂]", "spin": "singlet", "shape": "trigonal pyramidal", "donors": {"carboxyl O of C₂H₃O₂": 1, "OH": 2}, "free_energy_kJ_per_mol": 10}, {"form": "[Sb(C₂H₃O₂)(OH)₂(H₂O)₂]", "spin": "singlet", "shape": "square pyramidal", "donors": {"carboxyl O of C₂H₃O₂": 1, "OH": 2, "H₂O": 2}, "free_energy_kJ_per_mol": 13}]}, "its_clusters_with_outer_waters": [{"its_form_in_this_cluster": {"form": "[Sb(C₂H₃O₂)(OH)₂(H₂O)]", "spin": "singlet", "shape": "square pyramidal", "donors": {"carboxyl O of C₂H₃O₂": 2, "OH": 2, "H₂O": 1}}, "hydrogen_bonds_given_to_the_outer_waters": 3, "hydrogen_bonds_taken_from_them": 6, "ωB97M-V_charge_on_them_e": -0.15, "B3LYP-D4_bonds_to_the_centre_Å": {"carboxyl O of C₂H₃O₂": [2.21, 2.9], "OH": [2.005, 2.012], "H₂O": [2.531]}, "ωB97M-V_chemical_potential_less_that_with_no_outer_waters_kJ_per_mol": 8.9}], "the_first_cluster's_B3LYP-D4_atoms_Å": "Sb 0.000 0.000 0.000; O 1.548 -1.057 -2.213; C 2.452 -0.572 -1.510; C 3.907 -0.698 -1.864; O 2.173 0.049 -0.401; H 4.334 -1.506 -1.247; H 4.029 -0.956 -2.923; H 4.448 0.228 -1.623; O 0.432 0.667 1.841; O -2.280 -0.545 0.954; O 0.352 -1.910 0.525; H -0.053 1.510 2.045; H -0.142 -2.186 1.337; H -2.181 -1.000 1.807; H -2.682 -1.223 0.324; O 1.765 -2.962 3.769; H 1.883 -1.992 3.897; H 2.198 -3.119 2.897; O -4.253 -4.381 0.811; H -4.593 -4.090 1.670; H -3.327 -4.689 0.991; O 1.049 -3.553 -3.280; H 1.334 -2.653 -3.004; H 0.721 -3.444 -4.186; O -0.820 -3.639 -1.201; H -0.332 -3.000 -0.622; H -0.256 -3.722 -2.003; O -3.270 2.018 1.163; H -4.071 2.037 1.707; H -3.023 1.066 1.095; O 2.810 -2.988 1.164; H 1.960 -2.604 0.842; H 3.368 -2.195 1.323; O -3.227 -2.325 -0.757; H -2.407 -2.784 -1.055; H -3.697 -3.007 -0.221; O -0.979 2.964 2.321; H -1.126 3.121 3.266; H -1.861 2.688 1.965; O -1.614 -5.063 1.097; H -1.297 -4.724 0.232; H -1.289 -4.399 1.746; O 4.017 -0.466 1.676; H 3.477 -0.324 2.485; H 3.440 -0.140 0.955; O 2.118 -0.212 3.715; H 2.138 0.416 4.452; H 1.451 0.143 3.065; O -0.746 -3.013 2.781; H -1.374 -2.589 3.386; H 0.130 -3.028 3.255"}], "run_times": ["a search by a learned potential (OrbMol-v2, with a cheap continuum), with single points by B3LYP-D4 in C-PCM water in PySCF, 4 runs (3 to 15 atoms): 18 to 204 s each on 8 vCPUs (AMD EPYC).", "relaxation of the likeliest forms by B3LYP-D4 in C-PCM water, in PySCF, 4 runs (3 to 13 atoms): 17 to 179 s each on 4 vCPUs (AMD EPYC, Intel Xeon).", "a search by a learned potential (OrbMol-v2, with a cheap continuum), with single points and forces by B3LYP-D4 in C-PCM water in PySCF, 3 runs (13 to 18 atoms): 109 to 359 s each on 8 vCPUs (AMD EPYC).", "vibrations by B3LYP-D4 in C-PCM water, in PySCF, 5 runs (3 to 12 atoms): 5 to 281 s each on 4 vCPUs (AMD EPYC).", "def2-TZVPD single points in PySCF, in four functionals in SMD water, and in ωB97M-V also in C-PCM and a vacuum, 16 runs (3 to 15 atoms): 11 to 292 s each on 4 vCPUs (AMD EPYC, Intel Xeon).", "a search for forms with more bound waters by a learned potential (OrbMol-v2, with a cheap continuum), with single points by B3LYP-D4 in C-PCM water in PySCF, 2 runs (13 to 18 atoms): 38 to 54 s each on 8 vCPUs (AMD EPYC).", "a search of outer waters by a learned potential (OrbMol-v2, with a cheap continuum), 10 runs (43 to 54 atoms): 504 to 1,000 s each on 32 vCPUs (AMD EPYC, Intel Xeon).", "relaxation with outer waters by B3LYP-D4 in C-PCM water, in PySCF, 10 runs (43 to 54 atoms): 288 to 1,725 s each on 16 vCPUs (AMD EPYC, Intel Xeon).", "def2-TZVPD single points in PySCF, in three functionals in SMD water, 6 runs (43 to 51 atoms): 534 to 1,016 s each on 16 vCPUs (AMD EPYC, Intel Xeon).", "vibrations with outer waters by B3LYP-D4 in C-PCM water, in PySCF, 7 runs (43 to 51 atoms): 1,165 to 1,597 s each on 32 vCPUs (AMD EPYC, Intel Xeon).", "def2-TZVPD single points in PySCF, in three functionals in SMD water, 3 runs (44 atoms): 1,020 to 1,484 s each on 8 vCPUs (AMD EPYC, Intel Xeon).", "relaxation of the likeliest forms by B3LYP-D4 in C-PCM water, in PySCF, 3 runs (15 to 18 atoms): 133 to 390 s each on 8 vCPUs (AMD EPYC, Intel Xeon).", "vibrations by B3LYP-D4 in C-PCM water, in PySCF, 2 runs (15 atoms): 155 to 210 s each on 16 vCPUs (AMD EPYC).", "def2-TZVPD single points in PySCF, in three functionals in SMD water (54 atoms): 618 s on 32 vCPUs (Intel Xeon)."]}